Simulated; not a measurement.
{"formula": "Fe5Al2SiB2", "space_group": "Pm", "property": "orbital make-up of the electronic states", "method": {"name": "r²SCAN, with Löwdin's projections of the states", "program": "our DFT code", "known_error": "In our tests on 61 crystals, our DFT code and VASP agreed within 0.05 eV on a centre and 1 point on a share nine times in ten, but another choice of orbitals often changes a share by 10 to 60% of itself, and typically moves a centre by 0.1 eV, or by 0.3 for an early metal's d and 0.7 for a metal's p."}, "notes": ["Our DFT code projects the states on free atoms' orbitals, made orthogonal by Löwdin's method, and our own script averages over energy, so counts and shares are approximate.", "A shell's centre is the mean energy of the middle 80% of its filled states, over all its element's atoms, and its marks are the means around their 10% and 90% points. Its count includes its share of the bonds, so a formally empty shell has one too.", "Energies are from the Fermi level, and states are counted down to −12 eV, or −17 for Al 3p, Si 3p and B 2p. A shell may have gaps between its marks, so its centre is a mean and needn't be a level. Weight in a distant band can pull a mark far out, and the centre too.", "Densities of states are of both spins, and are converged to about 5%, except beside narrow peaks and in dips. Those at the Fermi level are averaged over about 0.1 eV, so beside a steep edge they take in its tail.", "The rest of the states lies in shells that aren't named, such as most elements' outer s, or in no orbital, as between the atoms. Most metals' empty p shells aren't projected on, so their neighbours' counts and shares take in part of that weight.", "The remaining notes are on the crystal's structure and ground state.", "r²SCAN puts the magnetic metals Cr, Fe and Co too low in energy beside many of their compounds, so one that has been made can seem unstable, most of all where that element is among its competing phases.", "r²SCAN can give a metal moments that are too large, or that the real one lacks, and can choose the wrong order."], "caution": "The crystal's structure or ground state is in some doubt; see the notes after the results.", "structure": {"cell": {"a": 8.523, "b": 2.761, "c": 8.6, "beta": 90.19}, "sites": [["Fe", "1a", 0, 0, 0], ["Fe", "1a", 0.0465, 0, 0.2964], ["Fe", "1a", 0.1412, 0, 0.586], ["Fe", "1a", 0.2632, 0, 0.8593], ["Fe", "1a", 0.342, 0, 0.3558], ["Fe", "1a", 0.4989, 0, 0.0787], ["Fe", "1a", 0.5494, 0, 0.785], ["Fe", "1a", 0.6395, 0, 0.4933], ["Fe", "1a", 0.7633, 0, 0.2115], ["Fe", "1a", 0.8437, 0, 0.7185], ["Al", "1b", 0.235, 0.5, 0.1377], ["Al", "1b", 0.4058, 0.5, 0.5914], ["Al", "1b", 0.7387, 0.5, 0.9377], ["Al", "1b", 0.8885, 0.5, 0.4785], ["Si", "1b", 0.0449, 0.5, 0.7819], ["Si", "1b", 0.5485, 0.5, 0.2988], ["B", "1b", 0.1799, 0.5, 0.4147], ["B", "1b", 0.4357, 0.5, 0.915], ["B", "1b", 0.6777, 0.5, 0.6617], ["B", "1b", 0.9358, 0.5, 0.1617]], "relaxed_in": "r²SCAN", "starting_structure": "a calculated one from the Alexandria database"}, "values": {"filled_shells": {"Fe 3d": {"electrons_per_atom": 7.0, "centre_eV": -2.32, "lower_mark_eV": -5.1, "upper_mark_eV": -0.6}, "Al 3p": {"electrons_per_atom": 2.2, "centre_eV": -4.87, "lower_mark_eV": -9.8, "upper_mark_eV": -1.4}, "Si 3p": {"electrons_per_atom": 2.9, "centre_eV": -4.87, "lower_mark_eV": -8.5, "upper_mark_eV": -2.0}, "B 2p": {"electrons_per_atom": 2.6, "centre_eV": -4.69, "lower_mark_eV": -7.9, "upper_mark_eV": -1.9}}, "states_at_the_fermi_level_per_eV_per_atom": 0.32, "mean_states_per_eV_per_atom_in_ranges_from_the_fermi_level": {"−1.5 to 0 eV": 0.91, "−0.3 to 0 eV": 0.45, "0 to 0.3 eV": 0.31, "0 to 1.5 eV": 0.51}, "shares_at_the_fermi_level_percent": {"Fe 3d": 79, "Al 3p": 6, "B 2p": 4, "Si 3p": 2, "the rest": 8}, "states_at_the_fermi_level_per_eV_per_atom_of_its_element": {"Fe 3d": 0.51, "Al 3p": 0.1, "Si 3p": 0.076, "B 2p": 0.064}}, "ground_state": {"method": "r²SCAN", "program": "our DFT code", "energy_above_hull_meV_per_atom": 85, "magnetic_order": "ferrimagnetic", "kind_of_order_is_decided_in_this_method": false}, "notes_on_the_results": {"notes": ["Within 1.5 eV of the Fermi level the density of states, per eV and atom and averaged over about 0.1 eV, is highest (1.14) at −0.95 eV. It stays above half of that from −2.88 to −0.28 eV, which reaches beyond those 1.5 eV. Within 1.5 eV of the Fermi level it is lowest (0.29) at +0.10 eV.", "The remaining notes are on the crystal's structure and ground state.", "The crystal's relaxation began in space group P4/mbm with 20 atoms in the primitive cell, and didn't keep that symmetry.", "The magnetic order is undecided, since the lowest states are too close to rank with confidence."]}, "run_times": {"this_property": ["Our DFT code, r²SCAN single point with density of states (20 atoms, 208 k-points, 1,536-point k-mesh for the density of states, spin-polarised): 5.0 min on 16 vCPUs (AMD EPYC)."]}}